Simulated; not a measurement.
{"formula": "ZnSiAsP", "space_group": "Cc", "property": "second-order optical susceptibility", "method": {"name": "r²SCAN perturbation theory to third order, for the electrons at low frequency with the ions held", "program": "The DFT code, with our own scripts for the figures over directions", "known_error": "In our tests on CdTe, ZnGeP₂, GaAs and ZnO, whose gaps in r²SCAN are under 1.5 eV, the largest entries were 1.2, 1.2, 1.35 and 3.2 times those measured with infrared light (ZnO's by Zu et al., arXiv:2304.14532), and a smaller entry was far rougher."}, "notes": ["The response has local fields but no excitons, and keeps r²SCAN's own gap, which is about 1.4 eV on its k-mesh, though a mesh can miss the band edges.", "d is half of χ⁽²⁾, in Voigt's notation with x along a, y along b and z normal to both. Symmetry, and Kleinman's at low frequency, gives the entries that aren't listed, and all change sign in the inverted crystal.", "A powder's d is Kurtz and Perry's root mean square over orientations, which ignores phase matching. The largest d is a size, without its sign.", "The remaining notes are on the crystal's structure and ground state.", "The gap in r²SCAN is typically 20 to 30% too narrow, by our tests."], "structure": {"cell": {"a": 7.771, "b": 7.766, "c": 6.576, "beta": 125.75}, "sites": [["Zn", "4a", 0, 0.1338, 0], ["Si", "4a", 0.0137, 0.3803, 0.4998], ["As", "4a", 0.1403, 0.1307, 0.7499], ["P", "4a", 0.1256, 0.3842, 0.2502]], "relaxed_in": "r²SCAN", "starting_structure": "a calculated one from the Open Quantum Materials Database"}, "values": {"powder_d_pm_per_V": 56.3, "largest_d_with_pump_and_harmonic_polarised_alike_pm_per_V": 81.5, "light_polarised_for_that_d": "at θ = 57° from z and φ = 180° from x", "d_pm_per_V": {"d31": -66.3, "d32": 66.3, "d11": 12.2, "d13": -2.49, "d12": -2.05, "d33": 0.59}, "refractive_indices_for_light_polarised": {"along b": 3.188, "at θ = 66° from z and φ = 0° from x": 3.188, "at θ = 24° from z and φ = 180° from x": 3.212}, "miller_ratio_pm_per_V": 0.072}, "ground_state": {"method": "r²SCAN", "program": "dft", "energy_above_hull_meV_per_atom": 4, "magnetic_order": "none"}, "notes_on_the_results": {"notes": ["Miller's ratio is the powder's d over the cube of the mean linear susceptibility. The run bounds its own numerical error at 0.04 pm/V in an entry of d."]}, "run_times": {"this_property": ["r²SCAN DFPT Raman tensors and χ⁽²⁾ with their ground state (8 atoms, 100 k-points, 567-point k-mesh for the density and further k-points of its own for the field's response): 9.0 min on 16 vCPUs (AMD EPYC)."]}}